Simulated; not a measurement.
{"formula": "Ag2Au2Zn", "space_group": "Cmc2_1", "property": "optical response and colour of a metal", "method": {"name": "r²SCAN", "program": "dft", "known_error": "In our tests on 21 metals, its reflectance near 633 nm missed the measured one by 4 percentage points in the median, but by 19 to 28 in copper, TiN and AuAl₂, and in an earlier test by 38 in VN."}, "notes": ["The spectrum is that of independent particles, without local fields or spin–orbit coupling. The free electrons' damping isn't calculated, but taken as 0.1 eV. The transitions between bands are smeared by 0.1 eV, and their lifetimes, which would smooth peaks and dips, are left out.", "A reflectance is a flat surface's at normal incidence, and the colour is that of its mirror reflection in daylight. They and ε are means over polarisations. The film is free-standing and has that mean ε, and the sunlight is AM1.5G. The sphere is far smaller than the wavelength, and a value for a range is a mean over photon energy.", "r²SCAN puts the filled d bands of Ag and Au too high, so any transitions from them begin too low, in a true metal by some tenths of an eV.", "The lowest plasmon is taken as the first energy at which ε₁ rises through zero with an ε₂ under 2, or under 5 if that zero is sharp."], "caution": "The crystal's structure or ground state is in some doubt; see the notes after the results.", "structure": {"cell": {"a": 4.33, "b": 14.624, "c": 5.44}, "sites": [["Ag", "4a", 0, 0.0246, 0], ["Ag", "4a", 0, 0.2149, 0.0933], ["Au", "4a", 0, 0.164, 0.5922], ["Au", "4a", 0, 0.4039, 0.7927], ["Zn", "4a", 0, 0.3955, 0.305]], "relaxed_in": "r²SCAN", "starting_structure": "a calculated one from the Alexandria database"}, "values": {"unscreened_plasma_energy_of_free_electrons_eV": 6.57, "least_unscreened_plasma_energy_over_polarisations_eV": 6.01, "polarisation_of_plasmon_and_onset": "along a", "lowest_plasmon_eV": null, "interband_onset_eV": null, "reflectance_percent": {"450 nm": 71, "550 nm": 75, "633 nm": 83, "650 nm": 83}, "permittivity_at_633_nm": {"ε1": -18, "ε2": 8.9}, "interband_ε2": {"0.5 eV": 116, "0.75 eV": 79, "1 eV": 38, "1.25 eV": 24, "1.5 eV": 16, "2 eV": 8.0, "3 eV": 4.8, "5 eV": 4.0}, "plasmonic_quality_−ε1/ε2_at_633_nm": 2.0, "colour_CIELAB": {"L*": 90, "a*": 2, "b*": 6, "C*": 6}, "sunlight_absorbed_by_an_opaque_piece_percent": 20, "daylight_through_a_10_nm_film_percent": 36, "width_of_hyperbolic_range_eV": 0.0, "absorption_of_a_small_sphere_in_water_um2_per_um3": {"400 to 700 nm": 25, "700 to 1350 nm": 2.0}, "mean_interband_ε2_from_800_to_2500_nm": 49}, "ground_state": {"method": "r²SCAN", "program": "dft", "energy_above_hull_meV_per_atom": 51, "magnetic_order": "none"}, "notes_on_the_results": {"notes": ["The free electrons' plasma energy is 6.57 eV (7.3 along a, 6.3 along b and 6.0 along c). The plasmon is given for light polarised along a, where the crystal conducts best. That polarisation's ε₁ first rises through zero at 6.85 eV, but with an ε₂ of 3.0 that is too damped to count as a plasmon. With such a loss a zero counts only if its width is under a fifth of its energy, and this one's width is more than that energy. That polarisation has no plasmon up to 23 eV.", "For light polarised along a, the ε₂ of the transitions between bands is already over 1 at 0.3 eV, the lowest energy that is looked at, so no onset is given.", "At 633 nm, by axis, ε is −19 + 6.0i along a, −16 + 13i along b and −19 + 8.0i along c. Depending on the polarisation, it reflects 88% along a, 75% along b and 85% along c, a contrast of 13 points.", "The absorption of a small sphere of it in water has no strong, clear peak between 0.5 and 5 eV, but rises to 95 μm² per μm³ by 5 eV. The sphere's plasmon needs ε₁ near −3.5 and a small ε₂.", "From 6.44 eV to 7.00 eV, ε₁ is negative for one polarisation and positive for another. But to count as hyperbolic it has to be larger in size than ε₂ in both, and no such range is 0.05 eV wide. Within that stretch it comes nearest at 6.64 eV, where ε is −0.09 + 3.1i along a, 0.10 + 2.9i along b and −0.10 + 2.9i along c.", "The remaining notes are on the crystal's structure and ground state.", "Another structure of this formula, one from Alexandria in space group C2/c, lies 16 meV per atom below the crystal."]}, "run_times": {"this_property": ["r²SCAN single point with independent-particle optics (10 atoms, 320 k-points, 80-point k-mesh for the optics, 142 bands, k·p interpolation between the k-points): 2.3 min on 4 vCPUs (Intel Xeon)."]}}